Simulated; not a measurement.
{"formula": "FrRb4I5", "space_group": "R-3m", "property": "band gap", "method": {"name": "HSE06, without phonons or spin–orbit coupling, but for the values that name the coupling", "program": "dft"}, "notes": ["The change that spin–orbit coupling makes to the gap is from HSE06 made self-consistent with it.", "The remaining notes are on the crystal's structure and ground state.", "Nearly all the compounds of Fr from which the hull is built are copies of like elements' compounds, so a missing competing phase is likelier than usual."], "structure": {"cell": {"a": 5.22, "c": 64.474}, "sites": [["Fr", "3a", 0, 0, 0], ["Rb", "6c", 0, 0, 0.1989], ["Rb", "6c", 0, 0, 0.4033], ["I", "3b", 0, 0, 0.5], ["I", "6c", 0, 0, 0.1022], ["I", "6c", 0, 0, 0.2955]], "relaxed_in": "r²SCAN+rVV10", "starting_structure": "a guess, made by putting other elements into another crystal's structure, with its cell estimated from like compounds, by learned potentials and a fit to DFT's volumes"}, "values": {"band_gap_eV": 4.78, "gap_type": "direct", "valence_top_at": "Γ", "conduction_bottom_at": "Γ", "least_direct_gap_eV": 4.78, "band_gap_with_spin_orbit_eV": 4.44, "least_direct_gap_with_spin_orbit_eV": 4.44}, "ground_state": {"method": "r²SCAN+rVV10", "program": "dft", "energy_above_hull_meV_per_atom": 13, "band_gap_eV": 4.26, "band_gap_with_spin_orbit_eV": 3.95, "magnetic_order": "none"}, "notes_on_the_results": {"on_the_method": {"known_error": "In our tests on ten ionic halides to which it gave 4 to 6 eV, HSE06 was 1.1 to 2.6 eV narrower than the measured band gap."}}, "run_times": {"this_property": ["HSE06 single point with band energies (10 atoms, 16 k-points, bands at 2 k-points): 26 s on 32 vCPUs (Intel Xeon).", "HSE06 single point (10 atoms, 16 k-points): 16 s on 16 vCPUs (Intel Xeon).", "HSE06+SOC single point (10 atoms, 16 k-points): 3.8 min on 32 vCPUs (Intel Xeon).", "Together these used 2.3 vCPU-hours."]}}